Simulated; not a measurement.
{"formula": "SrScP", "space_group": "P4/nmm", "property": "electric field gradients and quadrupole couplings", "method": {"name": "r²SCAN+rVV10", "program": "dft", "known_error": "In our tests on 74 crystals, none a known magnet or with a U, 83 quadrupole couplings lay typically 10% from the measured ones, but small ones can be far off, and in four salts with nearly degenerate d orbitals Fe's Mössbauer splittings were mostly 1.6 to 3 times too large."}, "notes": ["The gradients are for atoms at rest. Vzz is the tensor's principal value of largest size. A coupling is the size of eQVzz/h, for the isotope's tabulated quadrupole moment Q (Stone, IAEA, INDC(NDS)-0833, 2021).", "The gradients are those of the magnetic state, whose order, uneven filling of the orbitals or slight distortion can give a site a gradient or an asymmetry that the structure's symmetry forbids. Where it makes a site's atoms differ, the largest is given. An NQR line leaves out the hyperfine field of that order, which would split it."], "caution": "Some of these results are doubtful; see the notes after them.", "structure": {"origin_choice": 2, "cell": {"a": 4.198, "c": 9.656}, "sites": [["Sr", "2c", 0.25, 0.25, 0.3145], ["Sc", "2a", 0.75, 0.25, 0], ["P", "2c", 0.25, 0.25, 0.8304]], "relaxed_in": "r²SCAN+rVV10", "starting_structure": "a calculated one from the Alexandria database"}, "values": {"sites": {"Sr": {"Vzz_1e21_V_per_m2": -4.26, "asymmetry": 0.0, "isotope": "87Sr", "quadrupole_coupling_size_MHz": 31.4, "highest_NQR_line_MHz": 5.24}, "Sc": {"Vzz_1e21_V_per_m2": 0.58, "asymmetry": 0.0, "Vzz_axis": "along c", "isotope": "45Sc", "quadrupole_coupling_size_MHz": 3.09, "highest_NQR_line_MHz": 0.663}, "P": {"Vzz_1e21_V_per_m2": 2.08, "asymmetry": 0.0}}}, "ground_state": {"method": "r²SCAN+rVV10", "program": "dft", "energy_above_hull_meV_per_atom": 104, "magnetic_order": "antiferromagnetic", "kind_of_order_is_decided_in_this_method": false}, "notes_on_the_results": {"notes": ["At Sc, a coarser mesh of k-points changes the gradient by 6%.", "At Sr and P, a coarser mesh of k-points may change the gradient by up to a quarter, or by 0.04 × 10²¹ V/m² where it is small.", "The remaining notes are on the crystal's structure and ground state.", "The magnetic order is undecided, since the lowest states are too close to rank with confidence. DFT often gives a metal weak moments that the real one lacks, so this one's may not be real."]}, "run_times": {"this_property": ["r²SCAN+rVV10 single point with electric field gradients, 2 runs (12 atoms, spin-polarised): 27 s (288 k-points) and 29 s (576 k-points) on 16 vCPUs (AMD EPYC)."]}}